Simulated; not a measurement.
{"formula": "TlNiNpSe3", "space_group": "P2_1/m", "property": "Bader charges", "method": {"name": "r²SCAN+rVV10, with Bader's analysis of the density", "program": "our DFT code", "known_error": "In our tests on over 100 crystals, our DFT code's and VASP's mean charges of an element differed by 0.01 e in the median, and by about 0.3 e at most, in perchlorates, where our DFT code's match a calculation with all the electrons."}, "notes": ["Sites are numbered by element in the order of the structure's list, and are given only where an element's atoms differ by 0.05 e or more.", "A Bader charge is not an oxidation state: in a salt it's usually smaller, and in an alloy it also counts how the atoms share the space.", "Our own script averages the atoms' charges, and gives any maximum of the density on a bond between two like atoms of a non-metal or metalloid to those atoms.", "Electrons between the atoms, as in an electride, count as an atom's unless the density has a maximum there.", "The values leave out spin–orbit coupling.", "The remaining notes are on the crystal's structure and ground state.", "A partly filled 5f shell has several states in r²SCAN, and a calculation can end in one that is up to 0.1 eV per atom above the lowest, with another gap and another ranking of the magnetic orders.", "The ground state's moments on neptunium are the spins alone, without the orbital moments that spin–orbit coupling brings. The real moments on neptunium, and their order, may be quite different, or they may vanish.", "r²SCAN puts the filled 5f levels of neptunium too high and the empty ones too low, which can close a gap.", "Without a U, r²SCAN+rVV10 can turn an insulating sulfide or selenide with moments into a metal, as r²SCAN did GaV₄S₈ in our tests, though most such metals had no gap in HSE06 either.", "r²SCAN+rVV10 can give a metal moments that are too large, or that the real one lacks, and can choose the wrong order."], "caution": "The crystal's structure or ground state is in some doubt; see the notes after the results.", "structure": {"cell": {"a": 9.136, "b": 4.049, "c": 9.208, "beta": 106.55}, "sites": [["Tl", "2e", 0.1901, 0.25, 0.2236], ["Ni", "2e", 0.0789, 0.25, 0.5848], ["Np", "2e", 0.6739, 0.25, 0.1615], ["Se", "2e", 0.1122, 0.25, 0.8547], ["Se", "2e", 0.5491, 0.25, 0.8332], ["Se", "2e", 0.8091, 0.25, 0.4795]], "relaxed_in": "r²SCAN+rVV10", "starting_structure": "a calculated one from the Alexandria database"}, "values": {"mean_charges_e": {"Tl": 0.61, "Ni": 0.42, "Np": 1.79, "Se": -0.94}, "charges_of_unlike_sites_e": {"Se1": -0.96, "Se2": -1.09, "Se3": -0.78}, "mean_basin_volumes_Å3": {"Tl": 30.0, "Ni": 13.3, "Np": 20.8, "Se": 31.6}}, "ground_state": {"method": "r²SCAN+rVV10", "program": "our DFT code", "energy_above_hull_meV_per_atom": 53, "magnetic_order": "antiferromagnetic", "kind_of_order_is_decided_in_this_method": false}, "notes_on_the_results": {"notes": ["The basins leave out 3% of the cell, where the density is under 0.001 electrons per bohr³.", "The remaining notes are on the crystal's structure and ground state.", "The magnetic order is undecided, since the lowest states are too close to rank with confidence."]}, "run_times": {"this_property": ["Our DFT code, r²SCAN+rVV10 single point with Bader charges (24 atoms, 144 k-points, spin-polarised): 5.4 min on 32 vCPUs (Intel Xeon)."]}}